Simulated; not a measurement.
{"series": "Fluorite oxides with 2 Nd on cation sites and 1 anion vacancy, in a cell of 32 formula units, as a (111) film at -2% strain", "what_changes": "the host", "about": "These values are gathered from the members' own records, and the series may have further members that aren't given here. A pair of members is compared in the methods that have both. The methods disagree on it if two put it in opposite orders, each by more than any stated margin, and it's otherwise too close to tell if one is within that margin. Signs are counted likewise. A percentage is null where the mean size is within the margin. Agreement between methods doesn't show that they're right.", "quantities": [{"quantity": "the tetragonal (P4₂/nmc) phase's energy over that of the polar phase in the film's named orientation, in meV per formula unit"}, {"quantity": "the best-oriented polar phase's energy over that of the polar phase in the film's named orientation, in meV per formula unit"}, {"quantity": "the polar phase's gap, in eV", "methods_and_checks": ["DFT, from structures that the learned potential PET-MAD proposed. Each semilocal functional has its own relaxations, and any other method is a single point on those of r²SCAN+rVV10. A film is a bulk cell, strained from its own composition's stress-free polar phase. The gap counts a defect's level. The nearest checks against measurements follow. The HSE06 gap, against a film of Hf0.5Zr0.5O2: 6% too high on 1 value (mark 10%). This met our marks."], "members": [{"member": "HfO2", "r²SCAN+rVV10": 4.13, "r²SCAN": 4.23, "PBEsol": 3.73, "LDA": 3.68, "HSE06": 5.26}, {"member": "ZrO2", "r²SCAN+rVV10": 4.03, "r²SCAN": 4.09, "PBEsol": 3.59, "LDA": 3.69, "HSE06": 5.14}], "agreement": {"margin": 0.03, "all methods": {"on_each_member's_sign": {"agree": 2, "disagree": 0}, "on_each_pair's_order": {"agree": 0, "disagree": 0, "too_close_to_tell": 1}}, "r²SCAN against r²SCAN+rVV10": {"on_each_member's_sign": {"agree": 2, "disagree": 0}, "on_each_pair's_order": {"agree": 1, "disagree": 0}, "mean_difference": 0.08, "mean_absolute_difference_as_percent_of_the_mean_size": 2.0, "mean_absolute_difference_in_changes_between_members_as_percent_of_their_mean_size": 40.0}, "PBEsol against r²SCAN+rVV10": {"on_each_member's_sign": {"agree": 2, "disagree": 0}, "on_each_pair's_order": {"agree": 1, "disagree": 0}, "mean_difference": -0.42, "mean_absolute_difference_as_percent_of_the_mean_size": 10.3, "mean_absolute_difference_in_changes_between_members_as_percent_of_their_mean_size": 40.0}, "LDA against r²SCAN+rVV10": {"on_each_member's_sign": {"agree": 2, "disagree": 0}, "on_each_pair's_order": {"agree": 0, "disagree": 0, "too_close_to_tell": 1}, "mean_difference": -0.395, "mean_absolute_difference_as_percent_of_the_mean_size": 9.7, "mean_absolute_difference_in_changes_between_members_as_percent_of_their_mean_size": 110.0}, "HSE06 against r²SCAN+rVV10": {"on_each_member's_sign": {"agree": 2, "disagree": 0}, "on_each_pair's_order": {"agree": 1, "disagree": 0}, "mean_difference": 1.12, "mean_absolute_difference_as_percent_of_the_mean_size": 27.5, "mean_absolute_difference_in_changes_between_members_as_percent_of_their_mean_size": 20.0}}}, {"quantity": "the barrier to uniform reversal by the tetragonal structure, in meV per formula unit"}, {"quantity": "the barrier to uniform reversal across the cation planes, in meV per formula unit"}, {"quantity": "the barrier on the lowest free path found, in meV per formula unit"}, {"quantity": "the polarisation that reverses by the tetragonal structure, in μC/cm²", "methods_and_checks": ["DFT, from structures that the learned potential PET-MAD proposed. Each semilocal functional has its own relaxations, and any other method is a single point on those of r²SCAN+rVV10. A film is a bulk cell, strained from its own composition's stress-free polar phase. The nearest checks against measurements follow, for r²SCAN+rVV10. The polarisation by the tetragonal route, against spontaneous ones inferred from Y-doped HfO2 films: 12% off on 3 values (mark 20%). This met our marks. That polarisation, against √3 times the remanent one of (111) HfO2 films with Ce, Y or Zr: 2.1 times as large on 5 values (mark 20%); the changes are 46% off; 2 of 2 go the right way. This missed our marks. A remanent value counts only the part of a film that is polar and switches."], "members": [{"member": "HfO2", "r²SCAN+rVV10": 50.2, "r²SCAN": 48.4, "PBEsol": 50.1, "LDA": 51.9}, {"member": "ZrO2", "note": "Its own record lists a doubt. In r²SCAN, the reversed state of the route by the tetragonal structure relaxed to a structure nearer to the tetragonal phase. In LDA, the reversed state of the route by the tetragonal structure relaxed to a structure nearer to the tetragonal phase.", "r²SCAN+rVV10": 46.7, "PBEsol": 47.0}], "agreement": {"margin": 0.3, "all methods": {"on_each_member's_sign": {"agree": 2, "disagree": 0}, "on_each_pair's_order": {"agree": 1, "disagree": 0}}, "PBEsol against r²SCAN+rVV10": {"on_each_member's_sign": {"agree": 2, "disagree": 0}, "on_each_pair's_order": {"agree": 1, "disagree": 0}, "mean_difference": 0.1, "mean_absolute_difference_as_percent_of_the_mean_size": 0.4, "mean_absolute_difference_in_changes_between_members_as_percent_of_their_mean_size": 11.4}}}, {"quantity": "the polarisation that reverses across the cation planes, in μC/cm²", "methods_and_checks": ["DFT, from structures that the learned potential PET-MAD proposed. Each semilocal functional has its own relaxations, and any other method is a single point on those of r²SCAN+rVV10. A film is a bulk cell, strained from its own composition's stress-free polar phase. The nearest checks against measurements follow, for r²SCAN+rVV10. The polarisation by the tetragonal route, against spontaneous ones inferred from Y-doped HfO2 films: 12% off on 3 values (mark 20%). This met our marks. That polarisation, against √3 times the remanent one of (111) HfO2 films with Ce, Y or Zr: 2.1 times as large on 5 values (mark 20%); the changes are 46% off; 2 of 2 go the right way. This missed our marks. A remanent value counts only the part of a film that is polar and switches."], "members": [{"member": "HfO2", "r²SCAN+rVV10": 65.3, "r²SCAN": 66.9, "PBEsol": 65.9, "LDA": 65.6}, {"member": "ZrO2", "r²SCAN+rVV10": 64.5, "r²SCAN": 66.4, "PBEsol": 65.5, "LDA": 69.2}], "agreement": {"margin": 0.3, "all methods": {"on_each_member's_sign": {"agree": 2, "disagree": 0}, "on_each_pair's_order": {"agree": 0, "disagree": 1}}, "r²SCAN against r²SCAN+rVV10": {"on_each_member's_sign": {"agree": 2, "disagree": 0}, "on_each_pair's_order": {"agree": 1, "disagree": 0}, "mean_difference": 1.75, "mean_absolute_difference_as_percent_of_the_mean_size": 2.7, "mean_absolute_difference_in_changes_between_members_as_percent_of_their_mean_size": 37.5}, "PBEsol against r²SCAN+rVV10": {"on_each_member's_sign": {"agree": 2, "disagree": 0}, "on_each_pair's_order": {"agree": 1, "disagree": 0}, "mean_absolute_difference_as_percent_of_the_mean_size": 1.2, "mean_absolute_difference_in_changes_between_members_as_percent_of_their_mean_size": 50.0}, "LDA against r²SCAN+rVV10": {"on_each_member's_sign": {"agree": 2, "disagree": 0}, "on_each_pair's_order": {"agree": 0, "disagree": 1}, "mean_difference": 2.5, "mean_absolute_difference_as_percent_of_the_mean_size": 3.9, "mean_absolute_difference_in_changes_between_members_as_percent_of_their_mean_size": 550.0}}}]}